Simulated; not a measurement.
{"formula": "HfO2", "space_group": "Pbca", "property": "elastic stiffness", "method": {"name": "r²SCAN, from the stresses under strains of about 1% with the atoms relaxed, at 0 K", "program": "dft", "known_error": "In our tests of r²SCAN on semiconductors and insulators without moments, the bulk modulus was typically 6% from the measured one (167 crystals), and the shear modulus 4%, mostly too high (57)."}, "notes": ["The constants are the independent ones, in Voigt's notation, with x along a and y in the plane of a and b.", "The first three moduli are a polycrystal's, as Hill's means of Reuss's and Voigt's bounds, and they give the sound speeds and the Debye temperature. The hydrostatic bulk modulus is a single crystal's, in the limit of zero pressure. The minimum conductivity is Cahill's estimate of what vibrations alone would carry in the same solid fully disordered, at high temperature, and isn't the crystal's.", "An elastically stable crystal can still have unstable vibrations.", "The values leave out spin–orbit coupling.", "The remaining notes are on the crystal's structure and ground state.", "A crystal with this formula and space group has been made, but this one began from another, predicted structure, and needn't have the same arrangement of atoms.", "The gap in r²SCAN is typically 20 to 30% too narrow, by our tests."], "structure": {"cell": {"a": 5.162, "b": 5.293, "c": 10.143}, "sites": [["Hf", "8c", 0.041, 0.1575, 0.138], ["O", "8c", 0.1716, 0.6642, 0.5329], ["O", "8c", 0.2471, 0.5878, 0.7761]], "relaxed_in": "r²SCAN", "starting_structure": "a calculated one from the Materials Project"}, "values": {"bulk_modulus_GPa": 225, "shear_modulus_GPa": 107, "young_modulus_GPa": 277, "poisson_ratio": 0.29, "elastically_stable": true, "elastic_constants_GPa": {"C11": 412, "C12": 195, "C13": 172, "C22": 320, "C23": 102, "C33": 394, "C44": 80.2, "C55": 144, "C66": 110}, "density_g_per_cm3": 10.1, "hydrostatic_bulk_modulus_GPa": 220, "bulk_modulus_bounds_GPa": [220, 229], "shear_modulus_bounds_GPa": [104, 110], "universal_anisotropy_index": 0.37, "bulk_over_shear_modulus": 2.1, "young_moduli_along_x_y_z_GPa": [260, 226, 320], "linear_compressibilities_along_x_y_z_per_TPa": [0.71, 2.16, 1.67], "longitudinal_sound_speed_km_per_s": 6.03, "transverse_sound_speed_km_per_s": 3.26, "mean_sound_speed_km_per_s": 3.63, "debye_temperature_K": 479, "minimum_lattice_thermal_conductivity_W_per_m_K": 1.4}, "measured": ["Measured on HfO2 (P21/c): Debye temperature 484 K (polycrystal, from elastic constants, from sonic-resonance elastic moduli).", "Measured on HfO2 (phase not stated): Poisson's ratio 0.25 (bulk value).", "Measured on HfO2 (phase not stated): Poisson's ratio 0.2.", "Measured on HfO2 (monoclinic, P21/c): Young's modulus 240 GPa (298 K).", "Measured on HfO2 (phase not stated): Young's modulus 220 GPa.", "Measured: bulk modulus 220 GPa (at room temperature, by x-ray diffraction under pressure).", "Measured on HfO2 (tetragonal, P42/nmc): density 10010 kg/m³.", "Measured on HfO2 (phase not stated): density 10.01 g/cm³.", "Measured on HfO2 (P21/c): shear modulus 109.2 GPa (powder, sonic resonance at room temperature)."], "ground_state": {"method": "r²SCAN", "program": "dft", "energy_above_hull_meV_per_atom": 10, "magnetic_order": "none"}, "notes_on_the_results": {"notes": ["The remaining notes are on the crystal's structure and ground state.", "The crystal lies 10 meV per atom above another structure of this formula, a measured one (COD 1528988) in space group P2_1/c."]}, "run_times": {"this_property": ["r²SCAN relaxation in a fixed cell for the elastic constants, 7 runs (24 atoms, 64 k-points): from 10 s (1 step) to 27 s (5 steps) on 16 vCPUs (AMD EPYC), summing to 2.6 min."]}}